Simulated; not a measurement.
{"formula": "MnPd2As", "space_group": "Fm-3m", "property": "surface energy and work function", "of": {"face": "(1 0 0)", "terminations": ["2 Pd, with MnAs at 1.56 Å beneath it as cut", "MnAs, with 2 Pd at 1.56 Å beneath it as cut"]}, "method": {"name": "r²SCAN on a slab", "program": "dft", "known_error": "In our r²SCAN tests on four faces of Fe and Ni, work functions were 0.25 to 1.0 eV too low, and Fe's mean surface energy matched measurement; other magnets' are untested."}, "notes": ["The slab was started in the crystal's magnetic order, and no other was tried at the face.", "The surface stress is rough: in our test on one face of a metal, it went from 0.8 to 1.9 N/m with the mesh and the thickness.", "The moments are sizes, for each element's outermost atoms, however deep those lie. Each is within a sphere whose radius is about 0.4 of its atom's shortest bond, so a change in that bond at the face changes the value by that alone.", "The cut breaks 20.5 Mn–Pd (2.71 Å), 20.5 Pd–As (2.71 Å), 10.2 Mn–As (3.13 Å) and 10.2 Pd–Pd (3.13 Å) bonds per nm², for the two new faces together.", "The slab's two sides differ, so its energy and stress are their means, and any pair of numbers is in the order of the terminations.", "The slab is bare and stoichiometric. A learned potential (PET-OMat) chose its cut and starting positions, from which r²SCAN relaxed it, with its middle held. A reconstruction may have been missed, and no other thickness was tried.", "The remaining notes are on the crystal's structure and ground state.", "r²SCAN can give a metal moments that are too large, or that the real one lacks, and can choose the wrong order."], "values": {"mean_surface_energy_J_per_m2": 1.07, "work_function_eV": [4.72, 3.62], "mean_tensile_surface_stress_averaged_over_directions_N_per_m": 1.6, "outer_atoms_move_out_from_slab_middle_A": [{"Pd": -0.15}, {"Mn": -0.07, "As": -0.11}], "moment_within_spheres_of_topmost_atoms_μB": [{"Mn": 4.16}, {"Mn": 4.3}], "their_moment_within_spheres_in_the_crystal_μB": [{"Mn": 4.18}, {"Mn": 4.18}]}, "structure": {"cell": {"a": 6.254}, "sites": [["Mn", "4a", 0, 0, 0], ["Pd", "8c", 0.25, 0.25, 0.25], ["As", "4b", 0.5, 0.5, 0.5]], "relaxed_in": "r²SCAN", "starting_structure": "a calculated one from the Materials Project", "slab": {"atoms": 16, "thickness_A": 12.5, "surface_cell": {"a": 4.42, "b": 4.42, "gamma": 90.0}}}, "ground_state": {"method": "r²SCAN", "program": "dft", "energy_above_hull_meV_per_atom": 105, "magnetic_order": "ferromagnetic"}, "notes_on_the_results": {"notes": ["Another cut of this face gives 1.0 J/m²."]}, "run_times": {"this_property": ["The learned potential PET-OMat, first guess at the structure, which DFT may not use (4 atoms): 7 s on 4 vCPUs (Intel Xeon).", "The learned potential PET-OMat, screening and relaxations of candidate slabs, 3 runs (at most 96 atoms): from 51 s (1 face) to 3.5 min (8 faces) on 16 vCPUs (AMD EPYC), summing to 5.3 min.", "r²SCAN relaxation in a fixed cell (20 atoms, 54 k-points, spin-polarised, cell with vacuum, 5 steps): 5 s on one H100 GPU.", "r²SCAN relaxation in a fixed cell (24 atoms, 45 k-points, spin-polarised, cell with vacuum, 10 steps): 75 s on 16 vCPUs (AMD EPYC 9R45).", "r²SCAN single point, 3 runs (spin-polarised): from 73 s (4 atoms, 3,510 k-points) to 3.3 min (20 atoms, 117 k-points, cell with vacuum) on 4 vCPUs, summing to 6.9 min.", "r²SCAN single point (24 atoms, 104 k-points, spin-polarised, cell with vacuum): 53 s on 16 vCPUs (AMD EPYC).", "r²SCAN relaxation in a fixed cell, 2 runs (spin-polarised, cell with vacuum): 28 s (16 atoms, 81 k-points, 4 steps) and 2.0 min (32 atoms, 45 k-points, 5 steps) on 16 vCPUs (AMD EPYC).", "r²SCAN single point, 3 runs (spin-polarised): from 23 s (16 atoms, 169 k-points, cell with vacuum) to 2.2 min (32 atoms, 91 k-points, cell with vacuum) on 16 vCPUs (AMD EPYC), summing to 3.8 min.", "r²SCAN single point (4 atoms, 3,549 k-points, spin-polarised): 67 s on 4 vCPUs (AMD EPYC).", "Together these used 4.2 vCPU-hours and 5 s of an H100.", "These runs were for 4 cuts of its faces together."]}}